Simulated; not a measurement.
{"material": "amorphous Si₆₁La₃₉ oxynitride with 20% N", "nominal_atomic_percent": {"La": 14.77, "N": 12.43, "O": 49.71, "Si": 23.1}, "how_its_cells_were_made": "The learned potential PET-MAD-S 1.6 cooled 6 melts of about 102 atoms (starting temperature 3700 to 4200 K) at 82 to 93 K/ps, with its pressure corrected to DFT's, to 45% of their starting temperature, and then to 300 K in a few ps. VASP, in r²SCAN+rVV10 without spin, then relaxed each glass's atoms and volume at 0 K. Springs kept the hot anions from pairing. So fast a quench leaves more disorder than a real glass has, and the composition may really crystallise or unmix.", "cell": "Number 2 of 6. One cell's values scatter about the glass's.", "atoms_in_the_cell": {"La": 15, "N": 13, "O": 51, "Si": 24}, "structure": {"method": "A learned potential's quench, last relaxed in r²SCAN+rVV10 by our DFT code.", "cubic_cell_side_angstrom": 11.139, "positions_angstrom": {"La": [[7.32, 5.59, 8.21], [0.45, 6.01, 9.48], [9.95, 7.41, 2.1], [2.29, 8.88, 7.41], [5.71, 10.37, 5.4], [1.13, 3.47, 2.46], [9.97, 0.34, 7.76], [2.11, 1.68, 9.83], [6.24, 1.13, 9.66], [8.07, 8.7, 10.33], [4.14, 0.68, 1.93], [10.18, 0.42, 1.22], [4.58, 6.77, 5.45], [0.55, 6.08, 5.22], [5.15, 4.45, 1.37]], "N": [[6.97, 5.92, 5.67], [4.96, 4.7, 4.12], [7.49, 3.93, 3.61], [6.38, 3.39, 6.24], [9.62, 4.91, 1.75], [10.32, 3.79, 4.14], [2.96, 10.23, 3.3], [2.77, 4.36, 9.2], [1.07, 4.64, 7.11], [0.08, 10.02, 3.42], [4.71, 2.4, 8.33], [0.03, 2.59, 8.76], [3.86, 8.82, 9.34]], "O": [[5.04, 8.64, 7.0], [7.27, 4.27, 0.36], [9.42, 10.34, 5.75], [4.04, 4.56, 6.79], [6.81, 8.44, 4.79], [2.74, 6.59, 7.27], [3.51, 10.92, 6.42], [3.95, 0.14, 10.66], [4.64, 9.27, 0.88], [3.47, 2.79, 2.83], [4.28, 2.84, 10.85], [11.12, 7.78, 6.84], [7.04, 1.43, 4.44], [0.71, 6.14, 2.92], [0.68, 6.72, 0.47], [6.9, 0.79, 7.0], [10.01, 1.1, 4.09], [1.05, 10.92, 7.14], [0.05, 2.21, 6.16], [8.63, 6.64, 0.11], [4.06, 2.42, 5.4], [8.83, 2.37, 6.13], [2.52, 7.86, 4.76], [9.51, 6.75, 8.69], [11.08, 2.47, 0.23], [9.56, 4.35, 10.17], [1.34, 0.97, 2.17], [5.31, 6.67, 1.12], [8.89, 1.67, 9.89], [9.19, 7.04, 4.29], [2.49, 7.77, 2.05], [0.82, 8.4, 9.34], [4.65, 8.15, 3.28], [10.44, 9.23, 0.34], [2.18, 2.05, 7.27], [1.69, 0.88, 4.76], [7.74, 10.74, 0.75], [6.31, 10.05, 9.1], [2.07, 9.61, 0.15], [6.01, 10.68, 2.95], [8.41, 7.73, 6.73], [8.67, 10.2, 3.1], [8.71, 2.32, 2.29], [6.98, 8.53, 1.84], [0.36, 11.05, 10.03], [5.58, 4.75, 9.38], [6.42, 7.53, 9.01], [9.44, 9.34, 8.49], [6.04, 2.1, 1.99], [2.25, 4.34, 4.47], [2.58, 5.08, 1.4]], "Si": [[7.27, 1.98, 5.99], [4.76, 3.05, 6.77], [5.36, 8.09, 1.77], [6.5, 4.52, 4.86], [10.08, 2.42, 5.04], [7.3, 10.12, 2.2], [5.37, 8.75, 8.62], [0.62, 9.49, 10.51], [1.46, 11.02, 3.45], [2.16, 0.66, 6.3], [0.8, 3.01, 7.35], [1.73, 6.41, 1.66], [9.87, 10.58, 4.25], [4.35, 3.72, 9.44], [8.67, 5.01, 0.36], [10.11, 2.76, 10.05], [2.67, 5.0, 7.63], [3.01, 8.58, 3.36], [3.62, 9.64, 10.75], [7.22, 2.32, 3.02], [9.1, 3.93, 2.96], [3.68, 3.59, 4.25], [7.88, 7.31, 5.24], [9.73, 7.99, 7.62]]}}, "density": {"method": "The volume that VASP's r²SCAN+rVV10 gave after the learned potential's quench.", "known_error": "It was 4% from the measured density (root mean square) in 45 oxide glasses and dense films.", "g_per_cm3": 4.51}, "thermal_conductivity": {"method": "Calculated by the harmonic theory of Allen and Feldman, in r²SCAN+rVV10 without spin, by our plane-wave PAW DFT code. That relaxed the cell's atoms again at its volume, to 0.003 eV/Å, and found its force constants by perturbation theory, at 500 eV and Γ. They were interpolated to 4×4×4 wavevectors, with the long-ranged forces of the Born charges. A mode's diffusivity sums its couplings to the others by the heat flux, and we gave that sum's delta function a Gaussian's standard deviation of 1.3 meV, which is four spacings of the lower half of the modes. The modes have Bose–Einstein statistics, and the structure is frozen at every temperature. Anharmonicity, the long free paths of sound waves, any electrons' heat and a film's interfaces are left out.", "known_error": "It usually reads low, and it failed its check on films. For about 55 bulk oxide glasses at room temperature, it gave a median 0.8 of the measured value, and 0.65 to 1.1 for eight in ten. About a quarter of those were measured as diffusivities, which we multiplied by our own heat capacities. For 19 oxide and nitride films the median was 0.8 too, but that range was 0.5 to 1.6, and it predicted the changes between one laboratory's films no better than assuming none. In–Zn and In–Ga–Zn oxides read 0.45 to 0.75, and no oxide of Hf or Zr could be checked. Other temperatures are nearly unchecked, and the cold values can be much lower still, as Si₃N₄'s was at 100 K.", "at_300_k_w_per_m_k": 0.657, "along_x_y_and_z_at_300_k_w_per_m_k": [0.732, 0.596, 0.644], "by_temperature_w_per_m_k": {"100 K": 0.347, "150 K": 0.466, "200 K": 0.551, "250 K": 0.612, "300 K": 0.657, "400 K": 0.719, "500 K": 0.756, "600 K": 0.781}}, "dielectric_response": {"method": "Perturbation theory in r²SCAN+rVV10 by our DFT code, on a shifted 2×2×2 mesh, with the ions' part from the harmonic modes at Γ. One soft mode can dominate that part in a cell.", "known_error": "These weren't themselves checked against measurements. In 356 oxide cells both constants were a median 2% above those of a method in VASP, whose static constant erred by about 25% against measured oxides. That one was 1.6 to 1.8 times too high for five of nine films with much La or Zr, and only 0.4 to 0.6 of the four highest measured constants, those of Nb₂O₅, SrTa₂O₆, LaLuO₃ and a bismuth borate.", "electronic_dielectric_constant": 3.55, "static_dielectric_constant": 15.2, "mean_born_charges_e": {"La": 4.09, "N": -2.39, "O": -2.11, "Si": 3.22}}, "run_times": ["r²SCAN+rVV10 relaxation, perturbation theory with a field and Allen–Feldman sums in our DFT code (103 atoms): 562 s on 16 vCPUs (AMD EPYC)."]}